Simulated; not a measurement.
{"series": "surface segregation, as the cover changes (dopant: S; crystal: Si; face: (001)-2×1; strain: strained by +3.0% in its plane)", "what_changes": "the cover", "about": "These values are gathered from the members' own records, and the series may have further members that aren't given here. A pair of members is compared in the methods that have both. The methods disagree on it if two put it in opposite orders, each by more than any stated margin, and it's otherwise too close to tell if one is within that margin. Signs are counted likewise. A percentage is null where the mean size is within the margin. Agreement between methods doesn't show that they're right.", "quantities": [{"quantity": "the segregation energy from a deep layer to the lowest site in the outermost layer of the atoms that it replaces, with any cover left in place, in eV", "methods_and_checks": ["Plane-wave PAW DFT on slabs in the DFT code, with no zero-point terms. The structures were relaxed with r²SCAN+rVV10, and any other method is a single point on those. This sort of step missed our check against measurements. Against 6 measured segregation enthalpies on Si(001) and Ge(001), r²SCAN+rVV10 was off by 0.29 eV on average (53% of their mean size), and too low in 4. On the same structures the error was 0.30 eV (53%) in HSE06-D3(BJ), 0.26 eV (47%) in rev-vdW-DF2, 0.28 eV (51%) in RPBE. Of 9 differences over 0.3 eV between those cases, r²SCAN+rVV10 had the right sign in 8, and was off by 0.39 eV (72%) on average. The references are all one laboratory's, from growth that may not have reached equilibrium, and no compound was checked. RPBE has no dispersion term, so can put a state that dispersion binds, as it does a large adsorbed molecule, far too high. The methods' agreement is therefore also counted without it. "], "members": [{"member": "H", "note": "Its own record lists a doubt. The program warned of one of its states in HSE06-D3(BJ).", "r²SCAN+rVV10": 0.29, "HSE06-D3(BJ)": 0.14, "rev-vdW-DF2": 0.38, "RPBE": 0.35}, {"member": "none", "note": "Its own record lists a doubt. In one of its states a bare dimer is flat, and the methods disagree on what that costs. Its deep reference's carrier lies at the surface, so the value depends on that depth. The program warned of one of its states in HSE06-D3(BJ).", "r²SCAN+rVV10": -2.82, "HSE06-D3(BJ)": -2.9, "rev-vdW-DF2": -2.64, "RPBE": -2.71}], "agreement": {"margin": 0.03, "all methods but RPBE": {"on_each_member's_sign": {"agree": 2, "disagree": 0}, "on_each_pair's_order": {"agree": 1, "disagree": 0}}, "all methods": {"on_each_member's_sign": {"agree": 2, "disagree": 0}, "on_each_pair's_order": {"agree": 1, "disagree": 0}}, "HSE06-D3(BJ) against r²SCAN+rVV10": {"on_each_member's_sign": {"agree": 2, "disagree": 0}, "on_each_pair's_order": {"agree": 1, "disagree": 0}, "mean_difference": -0.115, "mean_absolute_difference_as_percent_of_the_mean_size": 7.4, "mean_absolute_difference_in_changes_between_members_as_percent_of_their_mean_size": 2.3}, "rev-vdW-DF2 against r²SCAN+rVV10": {"on_each_member's_sign": {"agree": 2, "disagree": 0}, "on_each_pair's_order": {"agree": 1, "disagree": 0}, "mean_difference": 0.135, "mean_absolute_difference_as_percent_of_the_mean_size": 8.7, "mean_absolute_difference_in_changes_between_members_as_percent_of_their_mean_size": 2.9}, "RPBE against r²SCAN+rVV10": {"on_each_member's_sign": {"agree": 2, "disagree": 0}, "on_each_pair's_order": {"agree": 1, "disagree": 0}, "mean_difference": 0.085, "mean_absolute_difference_as_percent_of_the_mean_size": 5.5, "mean_absolute_difference_in_changes_between_members_as_percent_of_their_mean_size": 1.6}}}, {"quantity": "the segregation energy from a deep layer to the lowest site in the second outermost layer of the atoms that it replaces, with any cover left in place, in eV", "methods_and_checks": ["Plane-wave PAW DFT on slabs in the DFT code, with no zero-point terms. The structures were relaxed with r²SCAN+rVV10, and any other method is a single point on those. This sort of step missed our check against measurements. Against 6 measured segregation enthalpies on Si(001) and Ge(001), r²SCAN+rVV10 was off by 0.29 eV on average (53% of their mean size), and too low in 4. On the same structures the error was 0.30 eV (53%) in HSE06-D3(BJ), 0.26 eV (47%) in rev-vdW-DF2, 0.28 eV (51%) in RPBE. Of 9 differences over 0.3 eV between those cases, r²SCAN+rVV10 had the right sign in 8, and was off by 0.39 eV (72%) on average. The references are all one laboratory's, from growth that may not have reached equilibrium, and no compound was checked. RPBE has no dispersion term, so can put a state that dispersion binds, as it does a large adsorbed molecule, far too high. The methods' agreement is therefore also counted without it. "], "members": [{"member": "H", "note": "Its own record lists a doubt. The program warned of one of its states in HSE06-D3(BJ).", "r²SCAN+rVV10": -0.43, "HSE06-D3(BJ)": -0.61, "rev-vdW-DF2": -0.24, "RPBE": -0.31}, {"member": "none", "note": "Its own record lists a doubt. In one of its states a bare dimer is flat, and the methods disagree on what that costs. Its deep reference's carrier lies at the surface, so the value depends on that depth. The program warned of one of its states in HSE06-D3(BJ).", "r²SCAN+rVV10": -1.5, "HSE06-D3(BJ)": -1.27, "rev-vdW-DF2": -1.12, "RPBE": -1.27}], "agreement": {"margin": 0.03, "all methods but RPBE": {"on_each_member's_sign": {"agree": 2, "disagree": 0}, "on_each_pair's_order": {"agree": 1, "disagree": 0}}, "all methods": {"on_each_member's_sign": {"agree": 2, "disagree": 0}, "on_each_pair's_order": {"agree": 1, "disagree": 0}}, "HSE06-D3(BJ) against r²SCAN+rVV10": {"on_each_member's_sign": {"agree": 2, "disagree": 0}, "on_each_pair's_order": {"agree": 1, "disagree": 0}, "mean_difference": 0.025, "mean_absolute_difference_as_percent_of_the_mean_size": 21.2, "mean_absolute_difference_in_changes_between_members_as_percent_of_their_mean_size": 38.3}, "rev-vdW-DF2 against r²SCAN+rVV10": {"on_each_member's_sign": {"agree": 2, "disagree": 0}, "on_each_pair's_order": {"agree": 1, "disagree": 0}, "mean_difference": 0.285, "mean_absolute_difference_as_percent_of_the_mean_size": 29.5, "mean_absolute_difference_in_changes_between_members_as_percent_of_their_mean_size": 17.8}, "RPBE against r²SCAN+rVV10": {"on_each_member's_sign": {"agree": 2, "disagree": 0}, "on_each_pair's_order": {"agree": 1, "disagree": 0}, "mean_difference": 0.175, "mean_absolute_difference_as_percent_of_the_mean_size": 18.1, "mean_absolute_difference_in_changes_between_members_as_percent_of_their_mean_size": 10.3}}}]}